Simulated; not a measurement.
{"film": "amorphous In–Ga–Zn oxide (In:Ga:Zn = 4:2:3)", "defect": "one added H", "method": "Plane-wave PAW DFT in VASP 6.6.1, with the potentials In_d, Ga_d_GW, Zn, O and H, at 450 eV, in a periodic amorphous cell of about 72 metal atoms, made self-consistent at the one k-point (¼, ¼, ¼). Each run begins with a rough one in PBEsol, which in a charged cell gives a BRMIX warning, as it starts from neutral atoms. Every run is a single point at a structure that r²SCAN relaxed in our DFT code, in a cell that a learned potential had quenched. A defect's structure is a minimum from a search about one site. It needn't be the lowest there, nor its charge the stable one. The cell has one defect for about 100 O, and a uniform background cancels any charge. Its O are matched to the perfect film's by the least movement, which also names any vacant site, and a distance from the defect is from the nearest of that site and its H. r²SCAN and LAK are meta-GGAs, and HSE06 is a screened hybrid. A shift is a core electron's binding energy, as XPS sees it, less its element's mean in the perfect cell. An initial-state shift has no hole, and is that of the depth of r²SCAN's 1s level, for the metals too. A shift with the hole comes from the cost in total energy of taking an electron from one atom's O 1s, In 3d, Ga 2p or Zn 2p shell and out of the cell, while the valence electrons relax, without spin, and the atoms and the other core electrons are held. That cost less the 1s level's depth is set against its mean over eight O, or two atoms of that metal, drawn at random from the perfect cell, and the difference is added to the initial-state shift. A defect's cell is aligned with the perfect one on the levels of the half of the atoms that lie furthest from the defect. The atoms described are any hydroxyl's O, the nearest metal to any H on metal and, where electrons are trapped, the nearby metal or pair of metals whose spheres gain most s electrons in r²SCAN. Beside an H, those must also match the metals that hold the electrons in our DFT code. If that leaves no O or no metal, the most changed one is added, which is that within 4 Å whose 1s level the defect moves most, up or down. In, Ga and Zn count as bonded to O within 2.65, 2.35 and 2.5 Å, and to H within 2.45, 2.2 and 2.25, and H to O within 1.3.", "film's_making": "The film is modelled by 6 cubic, periodic and stoichiometric cells of 168 atoms, with no surface and no hydrogen of their own. A learned potential cooled each from a melt, at 10 K/ps from 1,900 to 700 K, at no pressure. 2 more of this film's cells were dropped for beginning to crystallise. r²SCAN relaxed the cells to zero pressure, though a cube keeps a shear stress of about 1 GPa, and aged them: it put a vacancy (neutral, and +2) or a proton at each O, or a hydride beside each metal atom, relaxed, undid that and relaxed again, and kept any form that was over 0.04 eV lower with no O–O or metal–metal bond. A wider search can still find lower ones. A sputtered or ALD film isn't made so, and its structure may differ.", "known_errors": "An initial-state shift can have the wrong sign beside a defect: in our first 450 or so defects, r²SCAN's hole added 0.4 to 1.0 eV at a hydroxyl, and took 0.3 to 1.0 eV from a metal with trapped electrons, 0.2 ± 0.1 from a hydride's metal and 0.1 ± 0.2 from an O beside a vacancy. Beside a charged defect that was alone, with no free carriers, the shifts would be roughly 0.2 eV higher for each positive charge and lower for each negative one, which can be 100% of them, and that isn't added. The few drawn atoms leave the zero of the shifts with a hole unsure by about 0.04 eV, or 8% of a shift of 0.5 eV. In five defects' cells, a cutoff of 600 eV or four k-points moved r²SCAN's shifts by at most 0.01 eV, or 2% of their mean size. Between gases, such shifts were within about 5% of those of PySCF with all electrons, though each metal had only two or three gases. No larger cell was tried, and no second code has repeated a film.", "lab_check": "Against hydroxyls' measured O 1s shifts in eight crystalline hydroxides and oxyhydroxides, r²SCAN's were 14% (0.16 eV) off on average, mostly too small, which passes our bar of 25%. LAK's and HSE06's were 12% off. In amorphous InGaZnO₄, ZnGa₂O₄ and ZnAl₂O₄, seven separations of O 1s from a metal's line, less the same in that metal's own oxide, were 92% (0.23 eV) off in r²SCAN, which misses that bar, though the sources themselves scatter by 0.1 to 0.3 eV. The shifts of metal–metal bonds in GaSe and InSe had the right sign and were 33% too small, but are too few for a test. No shift at a vacancy or a hydride was checked.", "series": "XPS shifts: added H atoms in amorphous In–Ga–Zn oxide (In:Ga:Zn = 4:2:3)", "cell": {"name": "cell 6, site 136", "atoms_with_no_defect": "In32 Ga16 Zn24 O96", "side_Å": 13.03, "film's_density_g/cm³": 6.04}, "charge": "−1", "hydrogen_is": "H on metal", "atoms_within_4_Å_of_the_defect_or_described_below,_by_their_numbers_in_this_cell,_xyz_in_Å": "H 168: 0.00 0.00 0.00; In 12: 0.64 -1.59 0.62; In 0: -1.00 0.45 -1.70; O 139: 0.78 2.34 0.32; O 109: -0.36 -1.48 -2.06; O 163: -2.19 1.58 -0.38; Ga 34: -0.98 2.54 0.61; O 80: -0.50 -1.25 2.53; O 126: 2.42 -0.94 1.43; O 141: 0.44 1.61 -2.59; O 103: -0.93 -2.95 0.38; Zn 59: 1.71 2.41 -1.42; Zn 56: 3.37 0.20 0.25; O 154: 2.69 -1.33 -1.75; O 125: -1.48 2.20 2.37; In 16: -2.22 0.15 2.88; Zn 60: -1.64 -2.87 -2.06; O 152: 3.40 1.36 -1.36", "about_this_form": ["This form came from a search for H on metal, which usually isn't the lowest at this charge: in r²SCAN a hydroxyl beside a metal–metal bond is often lower.", "The film doesn't go back once this defect is undone, so its changes include a lasting rearrangement."], "atoms": [{"line": "O 1s of atom 109", "is": "the most changed O within 4 Å", "neighbours_(and_how_many_O_each_metal_has)": "Zn at 1.89 Å (4 O), In at 2.07 Å (4 O), In at 2.15 Å (6 O)", "from_the_defect_Å": 2.56, "in_the_perfect_film": "Zn at 1.94 Å (4 O), In at 2.15 Å (5 O), In at 2.24 Å (5 O), In at 2.35 Å (5 O)", "moved_from_there_Å": 0.42, "initial-state_shift_in_r²SCAN_eV": -0.26, "of_which_the_change_from_the_perfect_film_eV": -0.59, "shift_with_the_hole_eV": {"r²SCAN": -0.4, "LAK": -0.42, "HSE06": -0.44}}, {"line": "In 3d of atom 12", "is": "the nearest metal to an H on metal", "neighbours": "O at 2.06, 2.09, 2.25 and 2.49 Å; H at 1.82 Å; nearest metal Zn at 3.28 Å", "from_the_defect_Å": 1.82, "in_the_perfect_film": "O at 2.05, 2.11, 2.11, 2.16 and 2.35 Å; nearest metal Zn at 3.26 Å", "moved_from_there_Å": 0.38, "initial-state_shift_in_r²SCAN_eV": 0.42, "of_which_the_change_from_the_perfect_film_eV": 0.29, "shift_with_the_hole_eV": {"r²SCAN": 0.23, "LAK": 0.23, "HSE06": 0.23}}], "other_atoms_within_4_Å": {"columns": "the atom (and its neighbours), its distance from the defect in Å, its initial-state shift in r²SCAN, and the change in that from the perfect film, in eV", "rows": ["In 0 (4 O and 1 H, was 5 O) 2.02 0.05 0.26", "O 139 (InGaZn, was In2Ga) 2.48 -0.17 0.02", "O 163 (In2Ga) 2.73 0.27 0.22", "Ga 34 (4 O) 2.79 0.14 -0.02", "O 80 (In3Ga, was In2Ga) 2.86 0.24 0.25", "O 126 (In2Zn) 2.96 -0.23 0.06", "O 141 (In2Zn) 3.08 -0.35 0.01", "O 103 (In3) 3.12 0.10 -0.19", "Zn 59 (4 O) 3.28 -0.04 -0.56", "Zn 56 (4 O, was 5 O) 3.38 0.03 0.17", "O 154 (InGa2, was InGa2Zn) 3.47 -0.06 -0.07", "O 125 (InGa2Zn) 3.55 0.80 0.02", "In 16 (6 O) 3.64 0.49 0.19", "Zn 60 (4 O) 3.89 -0.02 -0.20", "O 152 (InGaZn2) 3.91 0.07 0.02"]}, "initial-state_shifts_in_r²SCAN_of_the_cell's_96_O": {"mean_change_from_the_perfect_film_of_the_10_within_4_Å_eV": -0.03, "greatest_eV": {"here": 0.8, "at_the_same_sites_in_the_perfect_film": 0.78}, "number_over_+0.8_eV": {"here": 0, "at_the_same_sites_in_the_perfect_film": 0}}, "rough_addition_to_the_shifts_beside_the_defect_if_it_were_alone,_with_no_background_or_free_carriers,_as_a_point_charge_in_the_film's_calculated_static_permittivity_eV": -0.2, "mean_seconds_for_one_hole_on_16_vCPUs,_with_the_last_two_starting_from_r²SCAN's_orbitals": {"the start in PBEsol": 193, "r²SCAN": 321, "LAK": 426, "HSE06": 2180}, "run_times": ["r²SCAN ground state, with core levels and field gradients, in VASP, 2 runs (168 to 169 atoms): 496 to 502 s each on 16 vCPUs (AMD EPYC, Intel Xeon).", "single points with a core hole in r²SCAN, then LAK, then HSE06, in VASP, 2 runs (169 atoms): 2,938 to 3,306 s each on 16 vCPUs (AMD EPYC, Intel Xeon).", "LAK ground state, with core levels and field gradients, in VASP (169 atoms): 534 s on 16 vCPUs (AMD EPYC).", "HSE06 ground state, with core levels and field gradients, in VASP (169 atoms): 4,604 s on 16 vCPUs (AMD EPYC)."]}